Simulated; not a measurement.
{"formula": "C", "space_group": "P6_3/mmc", "property": "Raman spectrum", "method": {"name": "harmonic modes at Γ, from force constants by displacements in r²SCAN+rVV10", "program": "The DFT code, with our own scripts for the modes and their symmetries", "known_error": "In our tests on 8 metals, half of 23 measured Raman lines were met within 2.1%, but three were 13 to 15% off."}, "notes": ["The lines' areas aren't calculated.", "The k-points can move a metal's low modes far: in our tests a denser mesh raised one by half in one metal, and made a large imaginary one real in another."], "caution": "Some of these results are doubtful; see the notes after them.", "structure": {"cell": {"a": 2.455, "c": 6.679}, "sites": [["C", "2b", 0, 0, 0.25], ["C", "2c", "1/3", "2/3", 0.25]], "relaxed_in": "r²SCAN+rVV10", "starting_structure": "a measured one from the Crystallography Open Database"}, "values": {"lines_allowed_by_symmetry": 2, "strongest_line_cm-1": null, "strongest_line_percent_of_area": null, "strongest_line_efficiency_1e-9_per_cm_per_sr": null, "total_efficiency_1e-9_per_cm_per_sr": null, "lines": [{"frequency_cm-1": 43, "symmetry": "E2g"}, {"frequency_cm-1": 1592, "symmetry": "E2g", "kinetic_energy_and_motion": "stretches C–C"}], "optical_modes_by_where_symmetry_allows_them": {"Raman": "2E2g", "infrared": "A2u + E1u", "neither Raman nor infrared": "2B1g"}}, "measured": ["The measured highest zone-centre phonon that isn't an LO mode is 1588 cm⁻¹ (quoted by Mohr et al., arXiv:0705.2418, 2007).", "A measured frequency includes anharmonicity, which a harmonic one leaves out, and a mode that the measurement doesn't see can lie higher."], "ground_state": {"method": "r²SCAN+rVV10", "program": "dft", "energy_above_hull_meV_per_atom": 0, "magnetic_order": "none"}, "notes_on_the_results": {"notes": ["This crystal's measured lines, matched by symmetry and order, are as quoted by Wirtz and Rubio (arXiv:cond-mat/0404637).", "In r²SCAN+rVV10 the crystal has no gap, so any laser would be in resonance.", "A separate calculation of its harmonic spectrum, by frozen waves, found no imaginary mode at its own wavevectors.", "The remaining notes are on the crystal's structure and ground state.", "The ground state's bands, in r²SCAN+rVV10, touch or overlap only slightly, and that functional can close a real gap."]}, "run_times": {"this_property": ["r²SCAN+rVV10 finite-difference Γ-point phonons with their ground state (4 atoms, 7,290 k-points): 28 s on 16 vCPUs (AMD EPYC)."]}}